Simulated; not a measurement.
{"formula": "BaAg12", "space_group": "I4/mmm", "property": "optical response and colour of a metal", "method": {"name": "r²SCAN", "program": "dft", "known_error": "In our tests on 21 metals, its reflectance near 633 nm missed the measured one by 4 percentage points in the median, but by 19 to 28 in copper, TiN and AuAl₂, and in an earlier test by 38 in VN."}, "notes": ["The spectrum is that of independent particles, without local fields or spin–orbit coupling. The free electrons' damping isn't calculated, but taken as 0.1 eV. The transitions between bands are smeared by 0.1 eV, and their lifetimes, which would smooth peaks and dips, are left out.", "A reflectance is a flat surface's at normal incidence, and the colour is that of its mirror reflection in daylight. They and ε are means over polarisations. The film is free-standing and has that mean ε, and the sunlight is AM1.5G. The sphere is far smaller than the wavelength, and a value for a range is a mean over photon energy.", "r²SCAN puts the filled d bands of Ag too high, so any transitions from them begin too low, in a true metal by some tenths of an eV.", "The lowest plasmon is taken as the first energy at which ε₁ rises through zero with an ε₂ under 2, or under 5 if that zero is sharp. The strongest peak of energy loss can lie far higher."], "values": {"unscreened_plasma_energy_of_free_electrons_eV": 4.95, "least_unscreened_plasma_energy_over_polarisations_eV": 4.57, "polarisation_of_plasmon_and_onset": "across c", "lowest_plasmon_eV": 7.18, "interband_onset_eV": null, "reflectance_percent": {"450 nm": 75, "550 nm": 81, "633 nm": 83, "650 nm": 83}, "permittivity_at_633_nm": {"ε1": -17, "ε2": 7.7}, "interband_ε2": {"0.5 eV": 125, "0.75 eV": 67, "1 eV": 53, "1.25 eV": 26, "1.5 eV": 16, "2 eV": 6.9, "3 eV": 2.2, "5 eV": 5.0}, "plasmonic_quality_−ε1/ε2_at_633_nm": 2.2, "colour_CIELAB": {"L*": 92, "a*": -1, "b*": 4, "C*": 4}, "sunlight_absorbed_by_an_opaque_piece_percent": 20, "daylight_through_a_10_nm_film_percent": 43, "width_of_hyperbolic_range_eV": 0.0, "absorption_of_a_small_sphere_in_water_um2_per_um3": {"400 to 700 nm": 40, "700 to 1350 nm": 2.4}, "mean_interband_ε2_from_800_to_2500_nm": 52}, "structure": {"cell": {"a": 9.648, "c": 5.544}, "sites": [["Ba", "2a", 0, 0, 0], ["Ag", "8f", 0.25, 0.25, 0.25], ["Ag", "8i", 0.3556, 0, 0], ["Ag", "8j", 0.2696, 0.5, 0]], "relaxed_in": "r²SCAN", "starting_structure": "a calculated one from the Alexandria database"}, "ground_state": {"method": "r²SCAN", "program": "dft", "energy_above_hull_meV_per_atom": 19, "magnetic_order": "none"}, "notes_on_the_results": {"notes": ["The free electrons' plasma energy is 4.95 eV (5.1 across c and 4.6 along c). The plasmon is given for light polarised across c, where the crystal conducts best. That polarisation's ε₁ first rises through zero at 3.68 eV, but with an ε₂ of 2.8 that is too damped to count as a plasmon. With such a loss a zero counts only if its width is under a fifth of its energy, and this one's width is 1.92 eV. The lowest zero that is sharp, or has little loss, is the plasmon at 7.18 eV. By axis, the lowest plasmons are: 7.18 eV (a zero at 3.68 eV is too damped) across c and 7.35 eV (a zero at 3.72 eV is too damped) along c.", "Up to 8 eV, the mean ε₂ of the transitions between bands has a local peak of 5.0 at 5.0 eV. For light polarised across c, the ε₂ of the transitions between bands is already over 1 at 0.3 eV, the lowest energy that is looked at, so no onset is given. A clear window, in which it stays under 1 just above the plasmon, is looked for only where the plasmon lies under 5 eV.", "At 633 nm, depending on the polarisation, it reflects 86% across c and 78% along c, a contrast of 7 points by the unrounded values.", "Between 0.5 and 5 eV, a small sphere of it in water absorbs with its most prominent peak at 3.12 eV, where its cross-section for each volume is 169 μm² per μm³ and ε is −3.4 + 1.7i. The sphere's plasmon needs ε₁ near −3.5 and a small ε₂.", "From 4.11 eV to 4.99 eV, ε₁ is negative for one polarisation and positive for another, and that is the widest of several such stretches. But to count as hyperbolic it has to be larger in size than ε₂ in both, and no such range is 0.05 eV wide. Within that stretch it comes nearest at 4.32 eV, where ε is 0.75 + 4.1i across c and −0.87 + 4.9i along c."]}, "run_times": {"this_property": ["r²SCAN single point with independent-particle optics (13 atoms, 256 k-points, 128-point k-mesh for the optics, 200 bands, k·p interpolation between the k-points): 2.0 min on 4 vCPUs (AMD EPYC)."]}}